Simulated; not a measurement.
{"formula": "LaRu2GeP", "space_group": "I4mm", "property": "surface energy and work function", "of": {"face": "(1 0 3)", "terminations": ["Ru, with P at 0.53 Å beneath it as cut", "Ru, with Ge at 0.33 Å beneath it as cut"]}, "method": {"name": "r²SCAN on a slab", "program": "dft", "known_error": "In our r²SCAN tests, work functions were 0.2 eV too low on average and up to 0.7 (37 faces of 16 crystals), and five elements' mean surface energies within 21% of measurement; compounds' are untested."}, "notes": ["The surface stress is rough: in our test on one face of a metal, it went from 0.8 to 1.9 N/m with the mesh and the thickness.", "The slab's two sides differ, so its energy and stress are their means, and any pair of numbers is in the order of the terminations.", "The slab is bare and stoichiometric. A learned potential (PET-OMat) chose its cut and starting positions, from which r²SCAN relaxed it, with its middle held. A reconstruction may have been missed, and no other thickness was tried."], "structure": {"cell": {"a": 4.176, "c": 10.287}, "sites": [["La", "2a", 0, 0, 0], ["Ru", "4b", 0, 0.5, 0.2394], ["Ge", "2a", 0, 0, 0.3641], ["P", "2a", 0, 0, 0.6397]], "relaxed_in": "r²SCAN", "starting_structure": "a calculated one from the Open Quantum Materials Database", "slab": {"atoms": 30, "thickness_A": 15.9, "surface_cell": {"a": 4.18, "b": 8.37, "gamma": 104.4}}}, "values": {"mean_surface_energy_J_per_m2": 1.44, "work_function_eV": [3.83, 3.77], "mean_tensile_surface_stress_averaged_over_directions_N_per_m": 0.9, "outer_atoms_move_out_from_slab_middle_A": [{"Ru": -0.25}, {"Ru": -0.25}]}, "ground_state": {"method": "r²SCAN", "program": "dft", "energy_above_hull_meV_per_atom": 0, "magnetic_order": "none"}, "notes_on_the_results": {"notes": ["The cut breaks 17.7 La–Ru (3.23 to 3.40 Å), 5.9 La–Ge (3.27 Å), 5.9 La–P (3.28 Å), 5.9 Ru–Ru (2.95 Å), 3.0 Ru–Ge (2.45 Å) and 3.0 Ru–P (2.33 Å) bonds per nm², besides 3.0 Ge–P (2.84 Å) contacts, for the two new faces together."]}, "run_times": {"this_property": ["The learned potential PET-OMat, first guess at the structure, which DFT may not use (5 atoms): 9 s on 4 vCPUs (AMD EPYC).", "The learned potential PET-OMat, screening and relaxations of candidate slabs, 3 runs (at most 112 atoms): from 34 s (1 face) to 2.9 min (12 faces) on 16 vCPUs, summing to 4.0 min.", "r²SCAN relaxation in a fixed cell, 5 runs (cell with vacuum): from 21 s (15 atoms, 81 k-points, 4 steps) to 2.1 min (30 atoms, 45 k-points, 5 steps) on 16 vCPUs (Intel Xeon), summing to 6.2 min.", "r²SCAN single point, 4 runs: from 31 s (5 atoms, 13×13×13 k-mesh) to 2.6 min (5 atoms, 2,275 k-points) on 4 vCPUs (Intel Xeon), summing to 5.7 min.", "r²SCAN single point, 5 runs: from 30 s (20 atoms, 169 k-points, cell with vacuum) to 1.8 min (30 atoms, 91 k-points, cell with vacuum) on 16 vCPUs, summing to 4.8 min.", "Together these used 4.4 vCPU-hours.", "These runs were for 5 cuts of its faces together."]}}